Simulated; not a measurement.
{"formula": "Sr2Pd4GaGe3", "space_group": "P-4m2", "property": "electric field gradients and quadrupole couplings", "method": {"name": "r²SCAN", "program": "our DFT code", "known_error": "In our tests on 74 crystals, 83 quadrupole couplings of various elements lay typically 10% from the measured ones, and within 25% four times in five, though small ones can be far off."}, "notes": ["The gradients are for atoms at rest. Vzz is the tensor's principal value of largest size. A coupling is the size of eQVzz/h, for the isotope's tabulated quadrupole moment Q (Stone, IAEA, INDC(NDS)-0833, 2021). A site's number counts its element's sites in the structure's order."], "caution": "Some of these results are doubtful; see the notes after them.", "values": {"sites": {"Sr": {"Vzz_1e21_V_per_m2": 1.13, "asymmetry": 0.33, "isotope": "87Sr", "quadrupole_coupling_size_MHz": 8.3, "highest_NQR_line_MHz": 1.37}, "Pd1": {"Vzz_1e21_V_per_m2": 4.4, "asymmetry": 0.0, "isotope": "105Pd", "quadrupole_coupling_size_MHz": 70.3, "highest_NQR_line_MHz": 21.1}, "Pd2": {"Vzz_1e21_V_per_m2": 4.51, "asymmetry": 0.0, "isotope": "105Pd", "quadrupole_coupling_size_MHz": 72.0, "highest_NQR_line_MHz": 21.6}, "Pd3": {"Vzz_1e21_V_per_m2": 4.7, "asymmetry": 0.12, "isotope": "105Pd", "quadrupole_coupling_size_MHz": 75.0, "highest_NQR_line_MHz": 22.5}, "Ga": {"Vzz_1e21_V_per_m2": -3.5, "asymmetry": 0.0, "Vzz_axis": "along c", "isotope": "69Ga", "quadrupole_coupling_size_MHz": 14.5, "highest_NQR_line_MHz": 7.23}, "Ge1": {"Vzz_1e21_V_per_m2": -7.64, "asymmetry": 0.0, "isotope": "73Ge", "quadrupole_coupling_size_MHz": 36.2, "highest_NQR_line_MHz": 6.03}, "Ge2": {"Vzz_1e21_V_per_m2": null}}}, "structure": {"cell": {"a": 4.381, "c": 10.296}, "sites": [["Sr", "2g", 0, 0.5, 0.2509], ["Pd", "1a", 0, 0, 0], ["Pd", "1b", 0.5, 0.5, 0], ["Pd", "2g", 0, 0.5, 0.6292], ["Ga", "1c", 0.5, 0.5, 0.5], ["Ge", "1d", 0, 0, 0.5], ["Ge", "2g", 0, 0.5, 0.8766]], "relaxed_in": "r²SCAN", "starting_structure": "a calculated one from the Alexandria database"}, "ground_state": {"method": "r²SCAN", "program": "our DFT code", "energy_above_hull_meV_per_atom": 20, "magnetic_order": "none"}, "notes_on_the_results": {"notes": ["In 10²¹ V/m², Vzz comes out as +0.27 (asymmetry 0.05) at Ge2. That isn't given as a value, since it changes much with the k-points.", "By Löwdin's projections, Ga's p orbital along the axis of Vzz holds 0.78 electrons, and the two across it 0.66 each on average. These counts move charge from anions to cations, so they compare only between sites with like neighbours, and to about 0.03 electron. In our tests an imbalance of under 0.2 electron followed the gradient poorly.", "The gradient at Pd1, Pd2 and Pd3 is what is left of large parts that cancel. In our repeats of gradients over 0.3 × 10²¹ V/m² that passed our other checks, our DFT code's and VASP's sizes differed by over a quarter at 3 of 36 sites of Pd and 12 of 55 of Pt.", "At Sr, Pd1, Pd2, Pd3 and Ge1, a coarser mesh of k-points may change the gradient by up to a quarter, or by 0.04 × 10²¹ V/m² where it is small."]}, "run_times": {"this_property": ["Our DFT code, r²SCAN single point with electric field gradients, 2 runs (10 atoms): 18 s (968 k-points) and 28 s (1,960 k-points) on 16 vCPUs (AMD EPYC).", "Our DFT code, r²SCAN single point (10 atoms, 432 k-points): 44 s on 4 vCPUs (AMD EPYC).", "Together these used 15 vCPU-minutes."]}}